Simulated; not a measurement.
{"formula": "Y2MgRu2", "space_group": "Immm", "property": "magnetic ground state among collinear orders", "method": {"name": "r²SCAN", "program": "dft", "known_error": "On metals with no moment on V to Ni or in an f shell in our tests, it told rightly whether a magnet has a net moment or is an antiferromagnet in 4 of 7, gave moments to 7 of 18 that have no magnetic order, and made weak magnets' moments several times too large. Its competing phases and elements may have used any of our builds. Put on one zero, their energies agreed within 0.13 meV per atom in nine of ten, but about one magnetic run in fifty ended in another state."}, "notes": ["The moments are spins alone, and a site's is that within a sphere whose radius is about 0.4 of its atom's shortest bond."], "caution": "Some of these results are doubtful; see the notes after them.", "values": {"magnetic_order": "antiferromagnetic", "kind_of_order_is_decided_in_this_method": false, "net_moment_μB_per_formula_unit": 0.0, "site_moments_μB": {"Ru": [0.42, -0.42]}, "list_of_orders": [{"order": "the ground state's order (spins opposed in all of the Ru–Ru pairs at 4.41 Å and half at 4.74 Å)", "energy_meV_per_magnetic_atom": -2.8}, {"order": "parallel spins", "energy_meV_per_magnetic_atom": 0}, {"order": "spins opposed in none of the Ru–Ru pairs at 4.41 Å and all at 4.74 Å", "energy_meV_per_magnetic_atom": 2.6}, {"order": "no moments", "energy_meV_per_magnetic_atom": 8.2}]}, "structure": {"cell": {"a": 4.411, "b": 5.725, "c": 8.354}, "sites": [["Y", "4i", 0, 0, 0.2944], ["Mg", "2b", 0, 0.5, 0.5], ["Ru", "4g", 0, 0.2858, 0]], "relaxed_in": "r²SCAN", "starting_structure": "a calculated one from the Alexandria database"}, "ground_state": {"method": "r²SCAN", "program": "dft", "energy_above_hull_meV_per_atom": 20}, "notes_on_the_results": {"notes": ["By their coarse meshes of k-points, the list's energies can be several meV off.", "The magnetic order is undecided, since the lowest states are too close to rank with confidence. One of them has a net moment of 0.8 μB per formula unit, and the values are for another. Spins are parallel out to 3.27 Å, and opposed in all of the Ru–Ru pairs at 4.41 Å and in half at 4.74 Å. The spins form alternating (101) layers, 3.9 Å apart. DFT often gives a metal weak moments that the real one lacks, so this one's may not be real.", "This is the lowest state found from 11 collinear starts. The list's distances and energies, per Ru, are from rougher runs with fewer k-points, on the structure relaxed from parallel spins. With the full k-points, and relaxed only where that promised a gain, this state lies 2.7 meV per Ru below parallel spins. Relaxing this order promised next to no gain, so its structure is the one to which the parallel start relaxed.", "The ground state leaves out spin–orbit coupling, which is strong on Ru, and can change or remove the moments, and with them the order and any gap."]}}